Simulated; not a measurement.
{"material": "Ge₀.₉₆₈₇₅Sn₀.₀₃₁₂₅/Si₀.₅₉₃₇₅Ge₀.₄₀₆₂₅ on Si₀.₁₈₇₅Ge₀.₈₁₂₅(001)", "family": "junctions of silicon, germanium and tin", "design": {"substrate": "Si0.1875Ge0.8125", "face": "001", "first": "Ge0.96875Sn0.03125", "second": "Si0.59375Ge0.40625"}, "junction": "Ge₀.₉₆₈₇₅Sn₀.₀₃₁₂₅/Si₀.₅₉₃₇₅Ge₀.₄₀₆₂₅ on Si₀.₁₈₇₅Ge₀.₈₁₂₅(001)", "substrate": "Si0.1875Ge0.8125", "face": "001", "method": "VASP. Each layer is strained to the substrate's lattice and relaxed in r²SCAN+rVV10. Its band edges are HSE06's, plus the shift that spin–orbit coupling gives the valence edge in r²SCAN. A superlattice of the two, relaxed in r²SCAN, lines them up. An alloy's conduction edge is the centre of its lowest unfolded valley. Its valence edge comes from the centre of its cell's three top levels, split again by the standard three-band formula, with its parents' calculated splitting under this strain and the cell's own strength of spin–orbit coupling.", "check_against_measurements": {"summary": "Against 19 measured junctions on (001), the barrier for holes missed by 0.10 eV on average, which passed narrowly. Most were measured by only one laboratory each, 17 have pure silicon as one side, and only three differ in tin, by up to 10%. The four barriers for electrons all join silicon to alloys with at most 35% germanium, so those in germanium-rich or tin alloys are unchecked, as are junctions of germanium with its tin alloys, the (110) face and the gaps.", "properties": {"barrier for holes": {"bar": "met", "least_change_taken_as_resolved": "0.2 eV"}, "barrier for electrons": {"bar": "missed, with only four measured junctions against the six needed, though those were 0.05 eV off on average", "least_change_taken_as_resolved": "0.2 eV"}}}, "limits": "The atoms are at rest and the interfaces abrupt. Each layer is taken as coherent and uniform, whether or not it could be grown so. This method's gaps are mostly too small, by up to about 0.3 eV in cubic III–V compounds, 0.5 in cubic II–VI ones and 0.9 in ZnO, so it can close a narrow gap that is really open. Against the centre of the top levels in cells of 256 atoms, in r²SCAN without spin–orbit coupling, an alloy's valence edge was mostly within 0.04 eV, but up to 0.12 too low in alloys of very unlike anions, whose highest, partly localised level lay up to 0.18 above it. The small cell also mixes the valleys, so the conduction edge can lie 0.3 eV above the cell's lowest level, and is then uncertain by about 0.1.", "definition": "A barrier is the step in energy that a carrier meets in passing from the first layer into the second, as the mean of the superlattice's two interfaces. For electrons it is the second layer's conduction edge less the first's, and for holes the first layer's valence edge less the second's.", "barriers_eV": {"HSE06": {"electrons": -0.366, "holes": 0.415}, "HSE06 with spin–orbit coupling": {"electrons": -0.366, "holes": 0.499}}, "alignment_as_calculated": "of type II, with electrons in the second layer and holes in the first, whose edges lie 0.23 eV apart", "first_layer": {"material": "Ge0.96875Sn0.03125", "cell": "one special quasirandom structure of 32 atoms", "unstrained_a_by_Vegards_law_A": 5.678, "mean_strain_in_plane_percent": -1.22, "strain_along_growth_axis_percent": 0.98, "mean_tensile_stress_in_plane_GPa": -1.8, "mean_bond_lengths_A": {"Ge–Ge": 2.44, "Ge–Sn": 2.562}, "band_gap_eV": {"HSE06": 0.7, "HSE06 with spin–orbit coupling": 0.598}, "HSE06_valleys_above_conduction_edge_eV": {"L": [0.0, 0.0, 0.0, 0.0], "Γ": [0.09], "Δ": [0.17, 0.17, 0.37], "X": [0.33, 0.33, 0.52]}, "splitting_of_top_two_valence_bands_from_its_parents_under_this_strain_eV": 0.096, "small_cells_own_highest_level_above_the_valence_edge_eV": 0.006, "structure_before_relaxing": {"cell_A": [[7.932, 0.0, 0.0], [0.0, 7.932, 0.0], [0.0, 0.0, 11.487]], "symbols": ["Ge", "Ge", "Ge", "Ge", "Ge", "Ge", "Ge", "Ge", "Ge", "Ge", "Ge", "Ge", "Ge", "Ge", "Ge", "Ge", "Ge", "Ge", "Ge", "Ge", "Ge", "Ge", "Ge", "Ge", "Ge", "Ge", "Ge", "Ge", "Ge", "Sn", "Ge", "Ge"], "positions_A": [[0.0, 0.0, 0.718], [1.983, 0.0, 2.154], [1.983, 1.983, 3.59], [0.0, 1.983, 5.026], [0.0, 0.0, 6.462], [1.983, 0.0, 7.898], [1.983, 1.983, 9.333], [0.0, 1.983, 10.769], [0.0, 3.966, 0.718], [1.983, 3.966, 2.154], [1.983, 5.949, 3.59], [0.0, 5.949, 5.026], [0.0, 3.966, 6.462], [1.983, 3.966, 7.898], [1.983, 5.949, 9.333], [0.0, 5.949, 10.769], [3.966, 0.0, 0.718], [5.949, 0.0, 2.154], [5.949, 1.983, 3.59], [3.966, 1.983, 5.026], [3.966, 0.0, 6.462], [5.949, 0.0, 7.898], [5.949, 1.983, 9.333], [3.966, 1.983, 10.769], [3.966, 3.966, 0.718], [5.949, 3.966, 2.154], [5.949, 5.949, 3.59], [3.966, 5.949, 5.026], [3.966, 3.966, 6.462], [5.949, 3.966, 7.898], [5.949, 5.949, 9.333], [3.966, 5.949, 10.769]]}, "structure_after_relaxing": {"cell_A": [[7.932, 0.0, 0.0], [0.0, 7.932, 0.0], [0.0, 0.0, 11.467]], "symbols": ["Ge", "Ge", "Ge", "Ge", "Ge", "Ge", "Ge", "Ge", "Ge", "Ge", "Ge", "Ge", "Ge", "Ge", "Ge", "Ge", "Ge", "Ge", "Ge", "Ge", "Ge", "Ge", "Ge", "Ge", "Ge", "Ge", "Ge", "Ge", "Ge", "Sn", "Ge", "Ge"], "positions_A": [[0.017, 0.0, 0.739], [1.983, 0.0, 2.15], [1.983, 1.966, 3.561], [0.016, 1.966, 4.994], [-0.0, -0.0, 6.455], [1.983, -0.0, 7.884], [1.983, 1.983, 9.313], [0.017, 1.967, 10.774], [0.001, 3.966, 0.718], [1.983, 3.966, 2.151], [1.983, 5.966, 3.561], [0.016, 5.967, 4.994], [0.084, 3.966, 6.37], [1.983, 3.966, 7.874], [1.983, 5.949, 9.313], [0.017, 5.965, 10.774], [3.949, -0.0, 0.739], [5.949, 0.0, 2.149], [5.949, 1.982, 3.582], [3.95, 1.966, 4.994], [3.966, -0.0, 6.455], [5.949, -0.0, 7.894], [5.949, 1.899, 9.397], [3.949, 1.967, 10.774], [3.965, 3.966, 0.718], [5.949, 3.966, 2.15], [5.949, 5.95, 3.582], [3.95, 5.967, 4.994], [3.882, 3.966, 6.37], [5.949, 3.966, 7.884], [5.949, 6.034, 9.397], [3.949, 5.965, 10.774]]}}, "second_layer": {"material": "Si0.59375Ge0.40625", "cell": "one special quasirandom structure of 32 atoms", "unstrained_a_by_Vegards_law_A": 5.521, "mean_strain_in_plane_percent": 1.59, "strain_along_growth_axis_percent": -1.49, "mean_tensile_stress_in_plane_GPa": 2.8, "mean_bond_lengths_A": {"Ge–Ge": 2.449, "Si–Ge": 2.413, "Si–Si": 2.373}, "band_gap_eV": {"HSE06": 0.749, "HSE06 with spin–orbit coupling": 0.731}, "HSE06_valleys_above_conduction_edge_eV": {"Δ": [0.31, 0.31, 0.0], "X": [0.39, 0.39, 0.15], "L": [0.63, 0.62, 0.63, 0.62], "Γ": [1.69]}, "splitting_of_top_two_valence_bands_from_its_parents_under_this_strain_eV": 0.173, "small_cells_own_highest_level_above_the_valence_edge_eV": 0.0, "structure_before_relaxing": {"cell_A": [[7.932, 0.0, 0.0], [0.0, 7.932, 0.0], [0.0, 0.0, 10.879]], "symbols": ["Ge", "Si", "Si", "Si", "Ge", "Ge", "Si", "Si", "Ge", "Si", "Si", "Si", "Si", "Si", "Si", "Ge", "Ge", "Si", "Ge", "Si", "Si", "Ge", "Ge", "Ge", "Si", "Si", "Si", "Ge", "Si", "Ge", "Ge", "Si"], "positions_A": [[0.0, 0.0, 0.68], [1.983, 0.0, 2.04], [1.983, 1.983, 3.4], [0.0, 1.983, 4.76], [0.0, 0.0, 6.119], [1.983, 0.0, 7.479], [1.983, 1.983, 8.839], [0.0, 1.983, 10.199], [0.0, 3.966, 0.68], [1.983, 3.966, 2.04], [1.983, 5.949, 3.4], [0.0, 5.949, 4.76], [0.0, 3.966, 6.119], [1.983, 3.966, 7.479], [1.983, 5.949, 8.839], [0.0, 5.949, 10.199], [3.966, 0.0, 0.68], [5.949, 0.0, 2.04], [5.949, 1.983, 3.4], [3.966, 1.983, 4.76], [3.966, 0.0, 6.119], [5.949, 0.0, 7.479], [5.949, 1.983, 8.839], [3.966, 1.983, 10.199], [3.966, 3.966, 0.68], [5.949, 3.966, 2.04], [5.949, 5.949, 3.4], [3.966, 5.949, 4.76], [3.966, 3.966, 6.119], [5.949, 3.966, 7.479], [5.949, 5.949, 8.839], [3.966, 5.949, 10.199]]}, "structure_after_relaxing": {"cell_A": [[7.932, 0.0, 0.0], [0.0, 7.932, 0.0], [0.0, 0.0, 10.877]], "symbols": ["Ge", "Si", "Si", "Si", "Ge", "Ge", "Si", "Si", "Ge", "Si", "Si", "Si", "Si", "Si", "Si", "Ge", "Ge", "Si", "Ge", "Si", "Si", "Ge", "Ge", "Ge", "Si", "Si", "Si", "Ge", "Si", "Ge", "Ge", "Si"], "positions_A": [[0.015, 0.027, 0.706], [1.979, 0.003, 2.097], [1.993, 1.991, 3.405], [0.033, 2.016, 4.741], [0.015, -0.007, 6.063], [2.011, 0.0, 7.498], [1.962, 2.016, 8.834], [0.031, 1.989, 10.194], [0.012, 3.94, 0.712], [2.008, 3.965, 2.071], [1.961, 5.943, 3.383], [0.009, 5.916, 4.719], [0.038, 3.972, 6.085], [1.981, 3.965, 7.468], [2.016, 5.915, 8.827], [0.034, 5.944, 10.185], [3.95, -0.032, 0.713], [5.953, -0.02, 2.064], [5.937, 1.995, 3.411], [3.931, 1.987, 4.77], [3.953, 0.026, 6.089], [5.923, 0.004, 7.445], [5.972, 1.992, 8.854], [3.935, 2.017, 10.222], [3.954, 3.996, 0.718], [5.925, 3.989, 2.039], [5.971, 5.939, 3.388], [3.957, 5.946, 4.748], [3.929, 3.941, 6.108], [5.953, 3.96, 7.414], [5.914, 5.938, 8.846], [3.931, 5.915, 10.214]]}}, "superlattice_before_relaxing": {"cell_A": [[7.932, 0.0, 0.0], [0.0, 7.932, 0.0], [0.0, 0.0, 33.516]], "symbols": ["Ge", "Ge", "Ge", "Ge", "Ge", "Ge", "Ge", "Ge", "Ge", "Ge", "Ge", "Ge", "Ge", "Ge", "Ge", "Ge", "Ge", "Ge", "Ge", "Ge", "Ge", "Ge", "Ge", "Ge", "Ge", "Ge", "Ge", "Ge", "Ge", "Sn", "Ge", "Ge", "Ge", "Ge", "Ge", "Ge", "Ge", "Ge", "Ge", "Ge", "Ge", "Ge", "Ge", "Ge", "Ge", "Ge", "Ge", "Ge", "Ge", "Si", "Si", "Si", "Ge", "Ge", "Si", "Si", "Ge", "Si", "Si", "Si", "Si", "Si", "Si", "Ge", "Ge", "Si", "Ge", "Si", "Si", "Ge", "Ge", "Ge", "Si", "Si", "Si", "Ge", "Si", "Ge", "Ge", "Si", "Ge", "Si", "Si", "Si", "Ge", "Si", "Si", "Si", "Ge", "Si", "Ge", "Si", "Si", "Si", "Si", "Ge"], "positions_A": [[0.017, -0.0, 0.739], [1.983, -0.0, 2.15], [1.983, 1.966, 3.561], [0.016, 1.966, 4.994], [7.932, -0.0, 6.455], [1.983, -0.0, 7.884], [1.983, 1.983, 9.313], [0.017, 1.967, 10.774], [0.001, 3.966, 0.718], [1.983, 3.966, 2.151], [1.983, 5.966, 3.561], [0.016, 5.967, 4.994], [0.084, 3.966, 6.37], [1.983, 3.966, 7.874], [1.983, 5.949, 9.313], [0.017, 5.965, 10.774], [3.949, -0.0, 0.739], [5.949, -0.0, 2.149], [5.949, 1.982, 3.582], [3.95, 1.966, 4.994], [3.966, -0.0, 6.455], [5.949, -0.0, 7.894], [5.949, 1.899, 9.397], [3.949, 1.967, 10.774], [3.965, 3.966, 0.718], [5.949, 3.966, 2.15], [5.949, 5.95, 3.582], [3.95, 5.967, 4.994], [3.882, 3.966, 6.37], [5.949, 3.966, 7.884], [5.949, 6.034, 9.397], [3.949, 5.965, 10.774], [0.017, -0.0, 12.207], [1.983, -0.0, 13.617], [1.983, 1.966, 15.028], [0.016, 1.966, 16.461], [0.001, 3.966, 12.185], [1.983, 3.966, 13.618], [1.983, 5.966, 15.028], [0.016, 5.967, 16.461], [3.949, -0.0, 12.207], [5.949, -0.0, 13.617], [5.949, 1.982, 15.05], [3.95, 1.966, 16.461], [3.965, 3.966, 12.185], [5.949, 3.966, 13.617], [5.949, 5.95, 15.05], [3.95, 5.967, 16.461], [0.015, 0.027, 17.907], [1.979, 0.003, 19.298], [1.993, 1.991, 20.606], [0.033, 2.016, 21.942], [0.015, 7.925, 23.264], [2.011, 0.0, 24.699], [1.962, 2.016, 26.035], [0.031, 1.989, 27.395], [0.012, 3.94, 17.913], [2.008, 3.965, 19.272], [1.961, 5.943, 20.584], [0.009, 5.916, 21.921], [0.038, 3.972, 23.286], [1.981, 3.965, 24.669], [2.016, 5.915, 26.028], [0.034, 5.944, 27.386], [3.95, 7.901, 17.914], [5.953, 7.912, 19.265], [5.937, 1.995, 20.612], [3.931, 1.987, 21.971], [3.953, 0.026, 23.29], [5.923, 0.004, 24.646], [5.972, 1.992, 26.055], [3.935, 2.017, 27.423], [3.954, 3.996, 17.919], [5.925, 3.989, 19.24], [5.971, 5.939, 20.589], [3.957, 5.946, 21.949], [3.929, 3.941, 23.309], [5.953, 3.96, 24.615], [5.914, 5.938, 26.047], [3.931, 5.915, 27.415], [0.015, 0.027, 28.784], [1.979, 0.003, 30.175], [1.993, 1.991, 31.483], [0.033, 2.016, 32.819], [0.012, 3.94, 28.79], [2.008, 3.965, 30.149], [1.961, 5.943, 31.461], [0.009, 5.916, 32.797], [3.95, 7.901, 28.791], [5.953, 7.912, 30.142], [5.937, 1.995, 31.489], [3.931, 1.987, 32.848], [3.954, 3.996, 28.796], [5.925, 3.989, 30.117], [5.971, 5.939, 31.466], [3.957, 5.946, 32.826]]}, "superlattice_after_relaxing": {"cell_A": [[7.932, 0.0, 0.0], [0.0, 7.932, 0.0], [0.0, 0.0, 33.516]], "symbols": ["Ge", "Ge", "Ge", "Ge", "Ge", "Ge", "Ge", "Ge", "Ge", "Ge", "Ge", "Ge", "Ge", "Ge", "Ge", "Ge", "Ge", "Ge", "Ge", "Ge", "Ge", "Ge", "Ge", "Ge", "Ge", "Ge", "Ge", "Ge", "Ge", "Sn", "Ge", "Ge", "Ge", "Ge", "Ge", "Ge", "Ge", "Ge", "Ge", "Ge", "Ge", "Ge", "Ge", "Ge", "Ge", "Ge", "Ge", "Ge", "Ge", "Si", "Si", "Si", "Ge", "Ge", "Si", "Si", "Ge", "Si", "Si", "Si", "Si", "Si", "Si", "Ge", "Ge", "Si", "Ge", "Si", "Si", "Ge", "Ge", "Ge", "Si", "Si", "Si", "Ge", "Si", "Ge", "Ge", "Si", "Ge", "Si", "Si", "Si", "Ge", "Si", "Si", "Si", "Ge", "Si", "Ge", "Si", "Si", "Si", "Si", "Ge"], "positions_A": [[-0.01, -0.001, 0.67], [1.973, -0.001, 2.093], [1.975, 1.956, 3.535], [0.019, 1.962, 4.989], [7.932, -0.001, 6.452], [1.984, -0.001, 7.88], [1.983, 1.982, 9.312], [0.021, 1.961, 10.783], [-0.0, 3.969, 0.698], [1.976, 3.969, 2.144], [1.98, 5.978, 3.537], [0.017, 5.971, 4.982], [0.086, 3.968, 6.363], [1.983, 3.967, 7.87], [1.983, 5.951, 9.314], [0.021, 5.971, 10.785], [3.975, 0.022, 0.709], [5.958, 0.006, 2.136], [5.956, 1.981, 3.577], [3.946, 1.962, 4.976], [3.966, 0.0, 6.447], [5.948, -0.0, 7.893], [5.95, 1.896, 9.403], [3.945, 1.963, 10.78], [3.966, 3.946, 0.725], [5.955, 3.962, 2.145], [5.951, 5.953, 3.567], [3.948, 5.971, 4.977], [3.88, 3.966, 6.358], [5.949, 3.967, 7.883], [5.949, 6.036, 9.404], [3.945, 5.969, 10.781], [0.027, 0.001, 12.238], [1.99, 0.002, 13.677], [1.991, 1.997, 15.074], [-0.008, 1.987, 16.471], [0.002, 3.965, 12.188], [1.985, 3.964, 13.62], [1.988, 5.934, 15.065], [-0.001, 5.945, 16.473], [3.939, 0.0, 12.226], [5.942, -0.001, 13.628], [5.941, 1.988, 15.051], [3.973, 2.011, 16.506], [3.964, 3.966, 12.185], [5.947, 3.966, 13.615], [5.944, 5.944, 15.053], [3.967, 5.919, 16.495], [-0.002, 0.001, 17.898], [1.979, 0.003, 19.272], [1.988, 1.99, 20.588], [0.037, 2.016, 21.939], [0.017, 7.922, 23.259], [2.011, -0.0, 24.696], [1.964, 2.016, 26.035], [0.034, 1.989, 27.398], [-0.002, 3.965, 17.9], [2.01, 3.963, 19.244], [1.967, 5.941, 20.565], [0.013, 5.913, 21.907], [0.041, 3.973, 23.281], [1.981, 3.965, 24.667], [2.017, 5.914, 26.028], [0.036, 5.944, 27.389], [3.968, 7.926, 17.909], [5.954, 7.911, 19.274], [5.942, 1.997, 20.612], [3.928, 1.987, 21.959], [3.95, 0.028, 23.283], [5.922, 0.005, 24.641], [5.973, 1.992, 26.057], [3.934, 2.019, 27.43], [3.969, 3.969, 17.899], [5.922, 3.988, 19.239], [5.964, 5.936, 20.59], [3.952, 5.945, 21.946], [3.927, 3.938, 23.304], [5.953, 3.96, 24.612], [5.913, 5.938, 26.048], [3.929, 5.913, 27.422], [0.021, 0.027, 28.788], [1.98, 0.003, 30.192], [1.992, 1.989, 31.513], [0.017, 1.992, 32.835], [0.015, 3.94, 28.796], [2.003, 3.965, 30.173], [1.955, 5.946, 31.491], [-0.007, 5.942, 32.822], [3.946, 7.901, 28.798], [5.954, 7.913, 30.136], [5.938, 1.99, 31.487], [3.947, 1.986, 32.856], [3.952, 3.996, 28.812], [5.93, 3.989, 30.123], [5.978, 5.946, 31.462], [3.975, 5.948, 32.821]]}, "run_times": ["r²SCAN+rVV10 relaxation of a strained layer in VASP, 2 runs (32 atoms): 975 to 2,820 s each on 16 vCPUs (AMD EPYC).", "r²SCAN and HSE06 levels of a strained layer in VASP, 2 runs (32 atoms): 1,542 to 4,364 s each on 16 vCPUs (AMD EPYC).", "r²SCAN levels of a strained layer, without and with spin–orbit coupling, in VASP, 2 runs (32 atoms): 408 to 1,281 s each on 16 vCPUs (AMD EPYC, Intel Xeon).", "r²SCAN relaxation of the superlattice in VASP (96 atoms): 765 s on 60 vCPUs (Intel Xeon)."]}